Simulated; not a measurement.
{"formula": "Hf9Re4B", "space_group": "P6_3/mmc", "property": "relaxed structure and formation energy", "method": {"name": "r²SCAN", "program": "dft", "known_error": "On alloys and other crystals with few anions or none in our tests, it missed measured formation enthalpies by 0.05 eV per atom and volumes by 1.5% on average. Its competing phases and elements may have used any of our builds. Put on one zero, their energies agreed within 0.13 meV per atom in nine of ten, but about one magnetic run in fifty ended in another state."}, "notes": ["A learned potential took the relaxation's first steps, and DFT finished it. No distortion of lower symmetry was looked for, except any that an order of spins or orbitals brings, so the crystal may be unstable against one.", "The values with spin–orbit coupling rest on a further run, with no atom moved. All the others leave it out.", "The hull is built from a list of measured and predicted phases of these elements, in the same method. Most of those were relaxed by a learned potential and then loosely by DFT, which in a few left the potential's cell as it was.", "In our tests the cohesive energies of 22 transition metals missed by 0.4 eV per atom on average, and a compound carries its elements' errors in proportion.", "The states at the Fermi level are averaged over about 0.1 eV.", "A label such as Hf1 counts that element's sites, in the structure's order.", "The formation energy is relative to hcp Hf, hcp Re and α-rhombohedral B.", "Our list of phases has no other structure of this formula, so none was compared."], "values": {"formation_energy_eV_per_atom": -0.378, "energy_above_hull_meV_per_atom": 0, "cohesive_energy_eV_per_atom": 7.06, "band_gap_eV": 0.0, "states_at_fermi_level_per_eV_per_atom": 0.55, "unenhanced_sommerfeld_coefficient_mJ_per_K2_per_mol_of_atoms": 1.3, "density_g_per_cm3": 14.98, "volume_Å3_per_atom": 18.71, "magnetic_order": "none", "formation_energy_with_spin_orbit_eV_per_atom": -0.382, "band_gap_with_spin_orbit_eV": 0.0, "states_at_fermi_level_with_spin_orbit_per_eV_per_atom": 0.57, "dimensions_of_bonding": 3, "is_polar": false, "nearest_neighbours_Å": {"Hf–B": 2.55, "Re–Re": 2.67, "Hf–Re": 2.83}, "neighbours": {"Hf1": "2 Re at 2.83 Å, 1 B at 3.03 Å and 10 Hf (4 at 3.13, 2 at 3.17 and 4 at 3.22 Å)", "Hf2": "1 B at 2.55 Å, 4 Re (1 at 2.92, 1 at 2.96 and 2 at 3.03 Å) and 9 Hf at 3.08 to 3.36 Å", "Re1": "6 Re at 2.67 Å and 6 Hf at 2.96 Å [icosahedron]", "Re2": "4 Re (2 at 2.67 and 2 at 2.77 Å) and 8 Hf (2 at 2.83, 2 at 2.92 and 4 at 3.03 Å) [icosahedron]", "B": "9 Hf (6 at 2.55 and 3 at 3.03 Å)"}, "lowest_mixture_of_other_formulas": [{"formula": "Hf3Re", "space_group": "Immm", "share_of_atoms": 0.714, "formation_energy_eV_per_atom": -0.222, "structure_is_from": "Alexandria"}, {"formula": "Hf2ReB2", "space_group": "P4/mbm", "share_of_atoms": 0.179, "formation_energy_eV_per_atom": -0.825, "structure_is_by_analogy": true}, {"formula": "HfRe2", "space_group": "P6_3/mmc", "share_of_atoms": 0.107, "formation_energy_eV_per_atom": -0.443, "structure_is_from": "the Materials Project"}], "energy_above_that_mixture_meV_per_atom": -24}, "structure": {"cell": {"a": 8.423, "c": 8.524}, "sites": [["Hf", "6h", 0.5412, 0.0824, 0.25], ["Hf", "12k", 0.2005, 0.401, 0.0557], ["Re", "2a", 0, 0, 0], ["Re", "6h", 0.8902, 0.7804, 0.25], ["B", "2c", "1/3", "2/3", 0.25]], "relaxed_in": "r²SCAN", "before_relaxation": {"source": "a calculated one from the Materials Project", "space_group": "P6_3/mmc", "cell": {"a": 8.443, "c": 8.578}, "sites": [["Hf", "6h", 0.54, 0.08, 0.25], ["Hf", "12k", 0.2011, 0.4022, 0.0544], ["Re", "2a", 0, 0, 0], ["Re", "6h", 0.8896, 0.7792, 0.25], ["B", "2c", "1/3", "2/3", 0.25]]}}, "notes_on_the_results": {"notes": ["The relaxed crystal is itself among the listed phases, one from the Materials Project, and the Materials Project or the COD lists a sample in its space group.", "No lower state came from starting with parallel spins."]}, "run_times": {"relaxation_and_ground_state": ["r²SCAN single point, 2 runs (28 atoms): 24 s (100 k-points, light settings) and 38 s (3×3×3 k-mesh, spin-polarised) on 4 vCPUs (AMD EPYC).", "r²SCAN single point, 3 runs (28 atoms): from 17 s (100 k-points, spin-polarised, light settings) to 35 s (6×6×6 k-mesh) on 16 vCPUs (Intel Xeon), summing to 76 s.", "r²SCAN relaxation (28 atoms, 5×5×5 k-mesh, 5 steps): 20 s on 16 vCPUs (Intel Xeon).", "r²SCAN single point with band energies (28 atoms, 5×5×5 k-mesh, bands at 58 k-points): 62 s on 16 vCPUs (Intel Xeon).", "r²SCAN single point with density of states (28 atoms, 4×4×4 k-mesh, 8×8×8 k-mesh for the density of states): 24 s on 16 vCPUs (Intel Xeon).", "r²SCAN+SOC single point with density of states (28 atoms, 4×4×4 k-mesh, 8×8×8 k-mesh for the density of states): 2.9 min on 16 vCPUs (Intel Xeon).", "Together these used 99 vCPU-minutes."]}}